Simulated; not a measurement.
{"formula": "Tb2BiO2", "space_group": "I4/mmm", "property": "Bader charges", "method": {"name": "r²SCAN, with Bader's analysis of the density", "program": "our DFT code", "known_error": "In our tests on ten compounds of lanthanides with 4f in the core, our DFT code's charge on the lanthanide was 0.03 to 0.08 e higher than VASP's, and no other element's differed by more."}, "notes": ["A Bader charge is not an oxidation state: in a salt it's usually smaller, and in an alloy it also counts how the atoms share the space.", "Our own script averages the atoms' charges, and gives any maximum of the density on a bond between two like atoms of a non-metal or metalloid to those atoms.", "Electrons between the atoms, as in an electride, count as an atom's unless the density has a maximum there.", "The values leave out spin–orbit coupling.", "The remaining notes are on the crystal's structure and ground state.", "Tb is calculated as trivalent, with its 4f electrons held in the core, so their moment and levels are left out. Its PAW file is pslibrary's, regenerated with an added f projector that was set by agreement with VASP.", "The ground state's values with spin–orbit coupling are our DFT code's without it, plus the changes that VASP finds in r²SCAN, since our DFT code can't add it with our PAW files that hold 4f electrons in the core."], "structure": {"cell": {"a": 3.879, "c": 13.531}, "sites": [["Tb", "4e", 0, 0, 0.3324], ["Bi", "2a", 0, 0, 0], ["O", "4d", 0, 0.5, 0.25]], "relaxed_in": "r²SCAN", "starting_structure": "a calculated one from the Materials Project"}, "values": {"mean_charges_e": {"Tb": 2.02, "Bi": -1.23, "O": -1.4}, "mean_basin_volumes_Å3": {"Tb": 16.0, "Bi": 44.0, "O": 12.9}}, "ground_state": {"method": "r²SCAN", "program": "our DFT code", "energy_above_hull_meV_per_atom": 0, "magnetic_order_without_4f_moments": "none"}, "run_times": {"this_property": ["Our DFT code, r²SCAN single point with Bader charges (5 atoms, 972 k-points): 8 s on 4 vCPUs (AMD EPYC)."]}}